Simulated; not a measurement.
{"title": "Au dissolved in hexagonal VN", "series": ["Au in conducting nitrides, between the sites", "Au in conducting nitrides, on a metal's site", "Au in conducting nitrides, on a non-metal's site", "Guests in hexagonal VN, between the sites", "Guests in hexagonal VN, on the N site", "Guests in hexagonal VN, on the V site"], "method": "Plane-wave PAW DFT in our DFT code, in a neutral periodic cell of the ideal crystal, of fixed size, at 0 K, with no zero-point energy or spin–orbit coupling. The learned potential PET-OMat-S 1.0 proposed starting structures, and gives none of the values. r²SCAN relaxed them with quicker settings: a 2×2×2 k-mesh, a smearing of 0.2 eV, coarser grids, larger cores for a host's late metals, and plane waves that fade out around 390 eV. r²SCAN's energies are single points at those structures, on a 6×6×6 mesh (interpolated from a coarser one) with that cutoff at 510 eV and a search for lower electronic and magnetic states, and are extrapolated from a smearing of 0.1 eV to none. PBEsol, RPBE and optB86b-vdW gave single points on the coarse mesh, with spin only where r²SCAN has moments and with those structures stretched to each one's own lattice, and take r²SCAN's correction for the mesh.", "definitions": "A solution energy is that of putting one guest atom in the crystal, and is positive where that costs energy. The guest comes from face-centred cubic Au. A removed host atom goes to a reservoir at either of two limits. Each is where the host meets that pure element (body-centred cubic V; N₂ gas) or, if that comes first, where the other element's vacancies cost nothing. Each method has its own limits, which are named as in r²SCAN. These are outer bounds, which ignore antisites, the host's other compounds and any that the guest would form. A relaxation volume is by how much the defect would swell the crystal at a fixed shape (which the bulk modulus also assumes), from the cell's pressure. The strain energy is roughly what that swelling would take off the solution energy, and hasn't been taken off. A route's highest saddle includes the making of any vacancy, and so is its activation energy in equilibrium, along its easiest direction. Routes and sites that aren't listed aren't compared, and may be lower.", "known_errors": "These solution energies haven't been checked against measurements. Interstitials' barriers in compounds haven't been checked against measurements. In compounds, activation energies were on average 51% off the measured ones, and 9 of 10 were too high. That misses our mark for the values. In tests, a final mesh 1.6 times as dense moved 9 solution energies by 0.03 eV on average (0.9% of their size, and 0.06 eV at most). Cells of twice the size moved 15 solution energies by 0.05 eV on average (1.4% of their size, and 0.19 eV at most). VASP in our DFT code's place moved 9 solution energies by 0.01 eV on average (0.3% of their size, and 0.03 eV at most).", "doubts": ["Some of these results are doubtful; see the notes after them."], "host": {"name": "hexagonal VN", "structure": "WC type", "space_group": "P-6m2 (187)", "r²SCAN lattice constants, Å": [2.728, 2.728, 2.633], "r²SCAN bulk modulus, GPa": 359, "supercell": "128 sites, at least 10.53 Å from their images", "formation energy, eV per atom": {"r²SCAN": -1.35, "PBEsol": -1.38, "RPBE": -0.97, "optB86b-vdW": -1.37}, "r²SCAN mean Bader charges, e": {"V": 1.49, "N": -1.49}, "r²SCAN chemical potentials, in eV from the pure elements'": {"V-rich": {"V": 0.0, "N": -2.71}, "N-rich": {"V": -2.71, "N": 0.0}}}, "sites": {"on the V site": {"solution energy, eV": {"against pure V": {"r²SCAN": 7.82, "PBEsol": 7.47, "RPBE": 7.2, "optB86b-vdW": 7.47}, "V-rich": {"r²SCAN": 7.82, "PBEsol": 7.47, "RPBE": 7.2, "optB86b-vdW": 7.47}, "N-rich": {"r²SCAN": 5.12, "PBEsol": 4.71, "RPBE": 5.25, "optB86b-vdW": 4.74}}, "agreement": "r²SCAN, PBEsol, RPBE and optB86b-vdW put its value against pure V from 7.20 to 7.82 eV, a spread of 8% of r²SCAN's value.", "in r²SCAN": {"guest's nearest atoms' distances, Å": {"N": [2.25, 2.25, 2.25, 2.25, 2.25, 2.25], "V": [2.62, 2.62, 2.74, 2.74, 2.74, 2.74, 2.74, 2.74]}, "guest's Bader charge, e": 0.23, "guest's Bader volume, Å³": 14.1, "guest's moment, μB": 0.0, "relaxation volume, Å³": 7.5, "those distances in the perfect crystal, Å": {"N": [2.05, 2.05, 2.05, 2.05, 2.05, 2.05], "V": [2.63, 2.63]}, "guest's distance from the site, Å": 0.0, "largest move of a host atom, Å": 0.2, "strain energy of the fixed cell, eV": 0.06, "atoms around the guest (x y z from it, Å)": "N 1.50 -0.87 1.43; N 1.50 -0.87 -1.43; N -1.50 -0.87 1.43; N -1.50 -0.87 -1.43; N 0.00 1.74 1.43; N 0.00 1.74 -1.43; V 0.00 0.00 2.62; V 0.00 0.00 -2.62; V 1.39 -2.36 0.00; V -1.40 -2.36 0.00; V 2.74 -0.03 0.00; V 1.35 2.39 0.00; V -2.74 -0.03 0.00; V -1.35 2.39 0.00; N 0.00 -3.14 1.31; N 0.00 -3.14 -1.31; N 2.72 1.57 1.31; N 2.72 1.57 -1.31; N -2.72 1.57 1.31; N -2.72 1.57 -1.31"}}, "on the N site": {"solution energy, eV": {"against pure N": {"r²SCAN": 11.88, "PBEsol": 11.88, "RPBE": 10.65, "optB86b-vdW": 11.61}, "V-rich": {"r²SCAN": 9.17, "PBEsol": 9.12, "RPBE": 8.71, "optB86b-vdW": 8.88}, "N-rich": {"r²SCAN": 11.88, "PBEsol": 11.88, "RPBE": 10.65, "optB86b-vdW": 11.61}}, "agreement": "r²SCAN, PBEsol, RPBE and optB86b-vdW put its value against pure N from 10.65 to 11.88 eV, a spread of 10% of r²SCAN's value.", "in r²SCAN": {"guest's nearest atoms' distances, Å": {"V": [2.3, 2.3, 2.3, 2.3, 2.3, 2.3], "N": [2.67, 2.67, 2.77, 2.77, 2.77, 2.78, 2.78, 2.78]}, "guest's Bader charge, e": -0.7, "guest's Bader volume, Å³": 15.3, "guest's moment, μB": 0.0, "relaxation volume, Å³": 18.2, "those distances in the perfect crystal, Å": {"V": [2.05, 2.05, 2.05, 2.05, 2.05, 2.05], "N": [2.63, 2.63]}, "guest's distance from the site, Å": 0.0, "largest move of a host atom, Å": 0.25, "strain energy of the fixed cell, eV": 0.34, "atoms around the guest (x y z from it, Å)": "V 0.00 -1.79 -1.44; V 1.55 0.90 -1.44; V -1.55 0.90 -1.44; V 0.00 -1.79 1.44; V -1.55 0.89 1.44; V 1.55 0.90 1.44; N 0.00 0.00 -2.67; N 0.00 0.00 2.67; N 1.36 -2.42 0.00; N 2.77 0.03 0.00; N -1.36 -2.42 0.00; N -2.77 0.03 0.00; N 1.41 2.39 0.00; N -1.41 2.39 0.00; V 2.73 -1.58 -1.31; V -2.73 -1.58 -1.31; V 0.00 3.16 -1.31; V 2.73 -1.58 1.32; V -2.73 -1.58 1.32; V 0.00 3.16 1.32"}}, "added, as an interstitial": {"solution energy, eV": {"r²SCAN": 15.95, "PBEsol": 15.7, "RPBE": 14.9, "optB86b-vdW": 15.43}, "agreement": "r²SCAN, PBEsol, RPBE and optB86b-vdW put it from 14.90 to 15.95 eV, a spread of 7% of r²SCAN's value.", "in r²SCAN": {"form": "The guest is on a site of V, 0.45 Å from its centre. An atom of V (2.2 Å from the guest) lies off the sites, 1.7 Å from an atom of N.", "guest's nearest atoms' distances, Å": {"N": [2.0, 2.16, 2.25, 2.25], "V": [2.22, 2.45, 2.51, 2.52]}, "guest's Bader charge, e": 0.12, "guest's Bader volume, Å³": 13.7, "guest's moment, μB": 0.0, "relaxation volume, Å³": 26.3, "atoms around the guest (x y z from it, Å)": "N 1.34 -0.78 1.26; N 1.17 -0.69 -1.68; V -1.64 0.66 -1.35; N -1.85 -0.65 1.11; N -0.35 1.90 1.16; V -0.32 0.17 2.42; V 2.49 0.14 -0.25; V 1.11 -2.25 -0.25; N -0.32 1.97 -1.68; N -1.76 -0.95 -1.88; V 1.02 2.57 -0.25; V -1.72 -2.20 -0.27; V -0.23 0.18 -3.00; N 2.40 1.74 1.07; N -0.33 -2.97 1.06; V -1.75 2.69 -0.20; V -3.32 0.28 -0.11; N 2.39 1.75 -1.56; N -0.31 -3.01 -1.58; V 2.46 0.17 2.43; V 1.06 -2.24 2.42", "strain energy of the fixed cell, eV": 0.71}}}, "compared": {"V-rich": {"lowest of these sites": {"r²SCAN": "V site", "PBEsol": "V site", "RPBE": "V site", "optB86b-vdW": "V site"}, "each route's highest saddle over the guest on its lowest site, eV": {"as an interstitial": {"r²SCAN": 9.26, "PBEsol": 9.78, "RPBE": 8.87, "optB86b-vdW": 9.29}, "by V vacancies": {"r²SCAN": 6.81, "PBEsol": 7.27, "RPBE": 6.24, "optB86b-vdW": 7.05}, "by N vacancies": {"r²SCAN": 5.03, "PBEsol": 5.34, "RPBE": 4.79, "optB86b-vdW": 5.03}}, "lowest of these routes": {"r²SCAN": "by N vacancies", "PBEsol": "by N vacancies", "RPBE": "by N vacancies", "optB86b-vdW": "by N vacancies"}}, "N-rich": {"lowest of these sites": {"r²SCAN": "V site", "PBEsol": "V site", "RPBE": "V site", "optB86b-vdW": "V site"}, "each route's highest saddle over the guest on its lowest site, eV": {"as an interstitial": {"r²SCAN": 11.97, "PBEsol": 12.53, "RPBE": 10.82, "optB86b-vdW": 12.02}, "by V vacancies": {"r²SCAN": 4.1, "PBEsol": 4.52, "RPBE": 4.29, "optB86b-vdW": 4.32}, "by N vacancies": {"r²SCAN": 13.16, "PBEsol": 13.61, "RPBE": 10.63, "optB86b-vdW": 13.23}}, "lowest of these routes": {"r²SCAN": "by V vacancies", "PBEsol": "by V vacancies", "RPBE": "by V vacancies", "optB86b-vdW": "by V vacancies"}}}, "notes_on_the_results": {"doubts": ["The route by V vacancies has doubts, which its own record lists.", "The route by N vacancies has doubts, which its own record lists."]}, "run_times": ["r²SCAN relaxation of the perfect supercell, in our DFT code (128 atoms): 50 s on 16 vCPUs (AMD EPYC).", "r²SCAN single points at the full cutoff, on the fine mesh with a search for lower electronic states, and on the coarse mesh, in our DFT code (128 atoms): 379 s on 32 vCPUs (AMD EPYC).", "single points in PBEsol, RPBE, optB86b-vdW, in our DFT code (128 atoms): 97 s on 8 vCPUs (AMD EPYC).", "relaxations of a reference crystal or molecule in each functional, in our DFT code, 8 runs (1 to 2 atoms): 8 to 26 s each on 8 vCPUs (AMD EPYC, Intel Xeon).", "a search for single sites' forms with the learned potential PET-OMat-S 1.0, which only proposes structures, 2 runs (128 atoms): 72 to 82 s each on 4 vCPUs (AMD EPYC).", "r²SCAN relaxations of one site, in our DFT code, 2 runs (128 atoms): 92 to 94 s each on 8 vCPUs (AMD EPYC 9755, Intel Xeon 6975P-C).", "r²SCAN single points at the full cutoff, on the fine mesh with a search for lower electronic states, and on the coarse mesh, in our DFT code, 8 runs (128 to 129 atoms): 38 to 67 s each on one H100.", "single points in PBEsol, RPBE, optB86b-vdW, in our DFT code, 3 runs (128 to 129 atoms): 11 to 48 s each on one H100.", "a search for forms and paths with the learned potential PET-OMat-S 1.0, which only proposes structures (129 atoms): 3,252 s on 8 vCPUs (Intel Xeon).", "a stretch of the search for the lowest path, which is many r²SCAN relaxations and elastic bands, in our DFT code (129 atoms): 620 s on one H100."]}